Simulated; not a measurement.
{"formula": "Cs3CdCl5", "space_group": "I4/mcm", "property": "refractive index and optical absorption", "method": {"name": "r²SCAN+rVV10 by independent particles, moved to HSE06's gap, without excitons, local fields, phonons or spin–orbit coupling", "program": "dft", "known_error": "In our tests on 54 crystals with direct gaps over 1.2 eV, it missed the refractive index measured below the gap by 3% on average, while Abbe numbers were about a quarter too high, and absorption near the edge was often only half the measured."}, "notes": ["The onsets rest on HSE06's gap, which is too narrow in such halides, and leave out excitons, which lower a real edge and so take back part of that error. In our tests on five, that gap lay from 1.5 eV under the measured edge of absorption to 0.3 above it.", "The remaining notes are on the crystal's structure and ground state.", "The gap of a halide in r²SCAN+rVV10 is typically 25 to 35% too narrow, by our tests."], "structure": {"cell": {"a": 9.035, "c": 15.183}, "sites": [["Cs", "4a", 0, 0, 0.25], ["Cs", "8h", 0.156, 0.656, 0], ["Cd", "4b", 0, 0.5, 0.25], ["Cl", "4c", 0, 0, 0], ["Cl", "16l", 0.1532, 0.6532, 0.3479]], "relaxed_in": "r²SCAN+rVV10", "starting_structure": "a calculated one from the Materials Cloud three-dimensional crystals database, as copied in the data set Massive Atomic Diversity"}, "values": {"refractive_index_at_long_wavelengths": 1.66, "electronic_permittivity": 2.76, "refractive_index_at_589_nm": 1.68, "birefringence_at_long_wavelengths": 0.002, "birefringence_at_589_nm": 0.002, "abbe_number": 44, "onset_of_direct_absorption_at_1_per_μm_eV": 5.16, "onset_above_band_gap_eV": 0.18, "onset_of_direct_absorption_at_10_per_μm_eV": 6.43, "direct_absorption_at_589_nm_per_μm": 0, "efficiency_of_an_ideal_solar_cell_0.5_μm_thick_by_direct_absorption_percent": 0.0}, "ground_state": {"method": "r²SCAN+rVV10", "program": "dft", "energy_above_hull_meV_per_atom": 28, "magnetic_order": "none"}, "notes_on_the_results": {"notes": ["Every transition is moved up by 0.85 eV, which makes the least direct gap 4.98 eV, as in HSE06. That is also its band gap.", "The transition across r²SCAN+rVV10's least direct gap, at Γ, is weak: its Kane energy 2|p|²/m is 0.53 eV, as a mean over polarisations (0.80 across c and 0.00 along c). That is summed over the 2 transitions within about 0.03 eV of the lowest. The first transition at that point whose mean Kane energy is 1 eV or more lies 0.94 eV higher.", "The polarisations' onsets lie close together: their spread, from where one reaches 1 per μm to where all do, is 0.01 eV.", "Up to 12 eV, the mean ε₂, smoothed, has peaks of 1.8 at 6.9 eV, 3.7 at 8.8 eV and 3.5 at 9.6 eV."]}, "run_times": {"this_property": ["HSE06 single point with band energies (18 atoms, 2×2×2 k-mesh, bands at 2 k-points): 30 s on 16 vCPUs (AMD EPYC).", "r²SCAN+rVV10 single point with independent-particle optics, 2 runs (18 atoms, 3×3×3 k-mesh): 56 s (1 k-point for the optics, 50 empty bands) and 4.2 min (106 empty bands) on 4 vCPUs (AMD EPYC).", "Together these used 28 vCPU-minutes."]}}